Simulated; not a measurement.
{"title": "Au dissolved in TaC", "series": ["Au in conducting carbides, between the sites", "Au in conducting carbides, on a metal's site", "Au in conducting carbides, on a non-metal's site", "Guests in TaC, between the sites", "Guests in TaC, on the C site", "Guests in TaC, on the Ta site"], "method": "Plane-wave PAW DFT in our DFT code, in a neutral periodic cell of the ideal crystal, of fixed size, at 0 K, with no zero-point energy or spin–orbit coupling. The learned potential PET-OMat-S 1.0 proposed starting structures, and gives none of the values. r²SCAN relaxed them with quicker settings: a 2×2×2 k-mesh, a smearing of 0.2 eV, coarser grids, larger cores for a host's late metals, and plane waves that fade out around 390 eV. r²SCAN's energies are single points at those structures, on a 5×5×5 mesh (interpolated from a coarser one) with that cutoff at 450 eV and a search for lower electronic and magnetic states, and are extrapolated from a smearing of 0.1 eV to none. PBEsol, RPBE and optB86b-vdW gave single points on the coarse mesh, with spin only where r²SCAN has moments and with those structures stretched to each one's own lattice, and take r²SCAN's correction for the mesh. Tantalum has 13 valence electrons.", "definitions": "A solution energy is that of putting one guest atom in the crystal, and is positive where that costs energy. The guest comes from face-centred cubic Au. A removed host atom goes to a reservoir at either of two limits. Each is where the host meets that pure element (body-centred cubic Ta; diamond) or, if that comes first, where the other element's vacancies cost nothing. Each method has its own limits, which are named as in r²SCAN. These are outer bounds, which ignore antisites, the host's other compounds and any that the guest would form. A relaxation volume is by how much the defect would swell a free crystal, from the cell's pressure. The strain energy is roughly what that swelling would take off the solution energy, and hasn't been taken off. A route's highest saddle includes the making of any vacancy, and so is its activation energy in equilibrium, along its easiest direction. Routes and sites that aren't listed aren't compared, and may be lower.", "known_errors": "These solution energies haven't been checked against measurements. Interstitials' barriers in compounds haven't been checked against measurements. In compounds, activation energies were on average 51% off the measured ones, and 9 of 10 were too high. That misses our mark for the values. In tests, a final mesh 1.6 times as dense moved 9 solution energies by 0.03 eV on average (0.9% of their size, and 0.06 eV at most). Cells of twice the size moved 15 solution energies by 0.05 eV on average (1.4% of their size, and 0.19 eV at most). VASP in our DFT code's place moved 9 solution energies by 0.01 eV on average (0.3% of their size, and 0.03 eV at most).", "host": {"name": "TaC", "structure": "rock salt", "space_group": "Fm-3m (225)", "r²SCAN lattice constants, Å": [4.462, 4.462, 4.462], "r²SCAN bulk modulus, GPa": 336, "supercell": "128 sites, at least 12.62 Å from their images", "formation energy, eV per atom": {"r²SCAN": -0.74, "PBEsol": -0.68, "RPBE": -0.65, "optB86b-vdW": -0.7}, "r²SCAN mean Bader charges, e": {"Ta": 2.01, "C": -2.01}, "r²SCAN chemical potentials, in eV from the pure elements'": {"Ta-rich (where C vacancies cost nothing)": {"Ta": -0.85, "C": -0.63}, "C-rich": {"Ta": -1.48, "C": 0.0}}}, "sites": {"on the Ta site": {"solution energy, eV": {"against pure Ta": {"r²SCAN": 6.88, "PBEsol": 6.92, "RPBE": 6.66, "optB86b-vdW": 6.81}, "Ta-rich (where C vacancies cost nothing)": {"r²SCAN": 6.03, "PBEsol": 5.98, "RPBE": 5.77, "optB86b-vdW": 6.02}, "C-rich": {"r²SCAN": 5.4, "PBEsol": 5.55, "RPBE": 5.35, "optB86b-vdW": 5.42}}, "agreement": "r²SCAN, PBEsol, RPBE and optB86b-vdW put its value against pure Ta from 6.66 to 6.92 eV, a spread of 4% of r²SCAN's value.", "in r²SCAN": {"guest's nearest atoms' distances, Å": {"C": [2.21, 2.27, 2.29, 2.43, 2.45, 2.52]}, "guest's Bader charge, e": 0.26, "guest's Bader volume, Å³": 14.9, "guest's moment, μB": 0.0, "relaxation volume, Å³": 4.7, "those distances in the perfect crystal, Å": {"C": [2.23, 2.23, 2.23, 2.23, 2.23, 2.23]}, "guest's distance from the site, Å": 0.23, "largest move of a host atom, Å": 0.16, "strain energy of the fixed cell, eV": 0.02, "atoms around the guest (x y z from it, Å)": "C 0.09 0.13 2.20; C 0.08 -2.26 -0.20; C -2.28 0.12 -0.20; C 2.42 0.12 -0.19; C 0.09 2.44 -0.19; C 0.08 0.12 -2.51; Ta 0.08 -2.14 2.06; Ta -2.17 0.12 2.06; Ta -2.15 -2.12 -0.18; Ta 2.32 0.11 2.03; Ta 0.08 2.35 2.02; Ta 2.31 -2.11 -0.20; Ta -2.14 2.34 -0.20; Ta 0.08 -2.10 -2.42; Ta -2.13 0.11 -2.42; Ta 2.30 2.33 -0.18; Ta 2.29 0.12 -2.40; Ta 0.08 2.32 -2.40"}}, "on the C site": {"solution energy, eV": {"against pure C": {"r²SCAN": 5.56, "PBEsol": 5.34, "RPBE": 5.39, "optB86b-vdW": 5.35}, "Ta-rich (where C vacancies cost nothing)": {"r²SCAN": 4.93, "PBEsol": 4.91, "RPBE": 4.97, "optB86b-vdW": 4.75}, "C-rich": {"r²SCAN": 5.56, "PBEsol": 5.34, "RPBE": 5.39, "optB86b-vdW": 5.35}}, "agreement": "r²SCAN, PBEsol, RPBE and optB86b-vdW put its value against pure C from 5.34 to 5.56 eV, a spread of 4% of r²SCAN's value.", "in r²SCAN": {"guest's nearest atoms' distances, Å": {"Ta": [2.51, 2.51, 2.51, 2.51, 2.51, 2.51], "C": [3.17, 3.17, 3.17, 3.17, 3.17, 3.17, 3.17, 3.17, 3.17, 3.17, 3.17, 3.17]}, "guest's Bader charge, e": -1.13, "guest's Bader volume, Å³": 18.1, "guest's moment, μB": 0.0, "relaxation volume, Å³": 16.5, "those distances in the perfect crystal, Å": {"Ta": [2.23, 2.23, 2.23, 2.23, 2.23, 2.23]}, "guest's distance from the site, Å": 0.0, "largest move of a host atom, Å": 0.28, "strain energy of the fixed cell, eV": 0.2, "atoms around the guest (x y z from it, Å)": "Ta 0.00 0.00 2.51; Ta -2.51 0.00 0.00; Ta 0.00 2.51 0.00; Ta 0.00 -2.51 0.00; Ta 2.51 0.00 0.00; Ta 0.00 0.00 -2.51; C 2.24 2.24 0.00; C -2.24 -2.24 0.00; C 2.24 0.00 2.24; C 0.00 2.24 2.24; C -2.24 0.00 -2.24; C 0.00 -2.24 -2.24; C -2.24 2.24 0.00; C -2.24 0.00 2.24; C 0.00 2.24 -2.24; C 2.24 -2.24 0.00; C 2.24 0.00 -2.24; C 0.00 -2.24 2.24"}}, "added, as an interstitial": {"solution energy, eV": {"r²SCAN": 10.33, "PBEsol": 10.14, "RPBE": 9.97, "optB86b-vdW": 10.09}, "agreement": "r²SCAN, PBEsol, RPBE and optB86b-vdW put it from 9.97 to 10.33 eV, a spread of 3% of r²SCAN's value.", "in r²SCAN": {"form": "The guest is on a site of C, 0.04 Å from its centre. An atom of C (2.1 Å from the guest) lies off the sites, 1.39 Å from an atom of C.", "guest's nearest atoms' distances, Å": {"C": [2.1], "Ta": [2.51, 2.51, 2.52, 2.52, 2.56, 2.56]}, "guest's Bader charge, e": -0.96, "guest's Bader volume, Å³": 17.3, "guest's moment, μB": 0.0, "relaxation volume, Å³": 26.1, "atoms around the guest (x y z from it, Å)": "C -0.54 -1.43 1.43; Ta 0.05 0.07 -2.51; Ta 0.05 2.51 -0.06; Ta -2.52 0.02 -0.01; Ta 2.52 0.03 -0.02; Ta 0.11 -2.55 -0.19; Ta 0.10 0.20 2.55; C -2.21 0.02 -2.25; C -2.21 2.26 -0.01; C 2.26 0.02 2.23; C 2.27 -2.23 -0.02; C 0.04 -2.23 -2.29; C 0.03 2.27 -2.26; C 2.28 2.26 -0.02; C 2.28 0.03 -2.26; C 0.04 2.30 2.24; C -2.29 -2.26 -0.08; C -2.29 0.09 2.26; C 0.13 -2.30 2.29", "strain energy of the fixed cell, eV": 0.5}}}, "compared": {"Ta-rich (where C vacancies cost nothing)": {"lowest of these sites": {"r²SCAN": "C site", "PBEsol": "C site", "RPBE": "C site", "optB86b-vdW": "C site"}, "each route's highest saddle over the guest on its lowest site, or in a pair with a vacancy where that lies lower, eV": {"as an interstitial": {"r²SCAN": 8.89, "PBEsol": 8.98, "RPBE": 8.54, "optB86b-vdW": 8.97}, "by C vacancies": {"r²SCAN": 3.55, "PBEsol": 3.52, "RPBE": 3.3, "optB86b-vdW": 3.52}}, "such a pair's depth under the lowest site, with its vacancy paid for and with no clusters, eV": {"on C sites": {"r²SCAN": 0.12, "PBEsol": 0.12, "RPBE": 0.14, "optB86b-vdW": 0.12}}, "lowest of these routes": {"r²SCAN": "by C vacancies", "PBEsol": "by C vacancies", "RPBE": "by C vacancies", "optB86b-vdW": "by C vacancies"}}, "C-rich": {"lowest of these sites": {"r²SCAN": "Ta site", "PBEsol": "C site", "RPBE": "Ta site", "optB86b-vdW": "C site"}, "each route's highest saddle over the guest on its lowest site, eV": {"as an interstitial": {"r²SCAN": 8.3, "PBEsol": 8.43, "RPBE": 8.02, "optB86b-vdW": 8.25}, "by C vacancies": {"r²SCAN": 4.22, "PBEsol": 3.83, "RPBE": 3.61, "optB86b-vdW": 3.99}}, "lowest of these routes": {"r²SCAN": "by C vacancies", "PBEsol": "by C vacancies", "RPBE": "by C vacancies", "optB86b-vdW": "by C vacancies"}}}, "run_times": ["r²SCAN relaxation of the perfect supercell, in our DFT code (128 atoms): 65 s on 16 vCPUs (AMD EPYC).", "r²SCAN single points at the full cutoff, on the fine mesh with a search for lower electronic states, and on the coarse mesh, in our DFT code, 5 runs (128 to 129 atoms): 518 to 748 s each on 16 vCPUs (AMD EPYC).", "single points in PBEsol, RPBE, optB86b-vdW, in our DFT code, 4 runs (128 to 129 atoms): 109 to 384 s each on 8 vCPUs (AMD EPYC).", "relaxations of a reference crystal or molecule in each functional, in our DFT code, 8 runs (1 to 8 atoms): 5 to 23 s each on 8 vCPUs (AMD EPYC).", "a search for single sites' forms with the learned potential PET-OMat-S 1.0, which only proposes structures, 2 runs (128 atoms): 54 to 79 s each on 4 vCPUs (Intel Xeon).", "r²SCAN relaxations of one site, in our DFT code, 2 runs (128 atoms): 90 to 127 s each on 8 vCPUs (AMD EPYC).", "a search for forms and paths with the learned potential PET-OMat-S 1.0, which only proposes structures (129 atoms): 459 s on 8 vCPUs (Intel Xeon).", "a stretch of the search for the lowest path, which is many r²SCAN relaxations and elastic bands, in our DFT code (129 atoms): 1,715 s on 16 vCPUs (AMD EPYC).", "r²SCAN single points at the full cutoff, on the fine mesh with a search for lower electronic states, and on the coarse mesh, in our DFT code (129 atoms): 300 s on 32 vCPUs (AMD EPYC)."]}